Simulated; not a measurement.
{"fragment": "SiH3", "formula": "SiH3", "covered_by": "Nb*, 26 in the cell, or 16.9 a nm²", "face": "NbSi₂(10-12)", "about": "Part of a network of reactions for the thermal atomic layer deposition of NbSi2 on itself. The slab was cut from the crystal at rev-vdW-DF2's lattice (a = 4.810, c = 6.607 Å), and is 7.6 Å thick, with its lowest 52% of atoms held and Si outermost. In rev-vdW-DF2 it had the lowest surface energy, by only 1 to 3%, of 24 endings of 6 low-index faces that aren't polar, each in its smallest cell, at chemical potentials midway between those of the film's equilibria with its two neighbouring solids. In rev-vdW-DF2's tests of this slab with Cl, CO and an adatom, a finer k-mesh than the energies' moved an energy of adsorption by up to 0.006 eV (0.5%), a wider cell (where the site was the same) by 0.01 eV (1.0%), and more held layers by 0.03 eV (2.5%), where the percentages are of those energies' mean size.", "method": "Plane-wave PAW DFT in our DFT code. rev-vdW-DF2 made the structures and vibrations, from starts that learned potentials proposed, and r²SCAN+rVV10, optB88-vdW and RPBE are single points on those structures. optB88-vdW is close kin to rev-vdW-DF2, so their agreement shows little. RPBE has no dispersion, so it binds large fragments too weakly, to the slab and to each other. A star marks what is adsorbed. Energies are electronic, with no zero-point energy unless they say so. PET-MAD ran with D3 dispersion. The slab is Nb27Si60, with its lowest 45 atoms held, in a cell of 1.53 nm² by 27.5 Å, with a dipole correction. Its k-mesh is 2×2 shifted for structures and 3×3 shifted for energies, which are extrapolated from a Gaussian smearing of 0.2 eV. Each energy had a search for lower electronic states. rev-vdW-DF2's also tested for a magnet, and the other methods have spin only where it found one. In a bond or a structure the slab's atoms are marked (s) and the layer's (l), and z is from the slab's highest atom under the layer alone. Atoms count as bonded within 1.22 times the sum of their covalent radii plus 0.1 Å, and hollows of different stacking aren't told apart. Wavenumbers are with the slab held still, so by the reduced mass the stretch of a bond to one of its atoms is too low, by up to about half where that atom is much the lighter. The layer is held still too, so the stretch of a heavy atom's bond to one of its light atoms can be several times too low. The layer serves as the surface. Its atoms stay near their places in the lowest arrangement found in which all touch the slab, and none of the slab's moves by over about 1.8 Å. Each energy is taken against that layer alone. Whatever the equation names is added to the whole layer. Whether such a layer would form, or last at a process's temperature, isn't tested here.", "the_layer_alone_in_rev-vdW-DF2": {"copies_by_their_bonds": {"Nb to 1 Si": 9, "Nb to 1 Nb and 2 Si": 4, "Nb to 2 Nb and 5 Si": 3, "Nb to 1 Nb and 3 Si": 3, "Nb to 3 Nb and 4 Si": 3, "Nb to 2 Nb and 3 Si": 2, "Nb to 1 Nb and 1 Si": 1, "Nb to 2 Nb and 4 Si": 1}, "contacts_of_bonding_length_between_copies": {"Nb–Nb": 82}, "it_rebuilds_the_face": "It moves atoms of the slab by up to about 1.8 Å."}, "known_errors": ["Against 9 binding energies of H, O and small molecules on Ru, Rh and Ir, derived from measurements, the mean absolute error was 0.33 eV (29% of the mean size) in rev-vdW-DF2, 0.49 (43%) in r²SCAN+rVV10, 0.33 (29%) in optB88-vdW and 0.29 (25%) in RPBE. In rev-vdW-DF2, all of them were too strong. RPBE's error is mostly that of NH₃ and two alkanes, which it binds too weakly or not at all. In rev-vdW-DF2, 7 differences between them of over 0.2 eV (0.61 on average) were 25% off, and 100% had the right sign. So rev-vdW-DF2 missed our pass mark (0.2 eV and 25%, with differences under 50% off and 85% right in sign). Trends between faces are barely tested. No measured case had a halogen, a precursor or a large ligand, or was on Mo or a compound.", "That check is of clean faces. Among spectators only two values were checked, water's binding among O on Ru and CO's barrier to burning among O on Rh (with 0.44 of a layer, against the measured 0.5), and the mean absolute error was 0.18 eV (20% of the mean size) in rev-vdW-DF2, 0.33 (37%) in r²SCAN+rVV10, 0.18 (21%) in optB88-vdW and 0.27 (30%) in RPBE. These are too few for a pass.", "A lower arrangement may exist. A fragment that is no step's reactant has seldom had such a start.", "Of 161 random states and tops on covered faces, a search twice as long from another seed found one lower by over 0.1 eV for 29 (18%), by 1.12 eV at most, and only a higher one for 25. It found one for 1 of the 2 that had none.", "In 14 random cases with no spin in the narrower cells, VASP's r²SCAN+rVV10 gave the saddles' heights over their two ends within 0.008 eV of this program's on average (1.0% of their mean size), and 0.04 eV at worst."], "search": "The learned potential PET-MAD relaxed 32 starts, and then 16 changes to the lowest. Another learned potential relaxed the lowest again, with more starts. DFT relaxed 3 of the proposed structures.", "reaction": "SiH4(g) → SiH3* + 0.5 H2(g)", "its_energy_eV": {"covered": {"rev-vdW-DF2": -2.15, "r²SCAN+rVV10": -2.45, "optB88-vdW": -2.01, "RPBE": -1.74, "range": "0.71 eV, 34% of their mean size (0.44 eV without RPBE)", "signs": "agree"}, "clean": {"rev-vdW-DF2": -0.91, "r²SCAN+rVV10": -0.98, "optB88-vdW": -0.85, "RPBE": -0.4}}, "rise_from_the_clean_face_eV": {"rev-vdW-DF2": -1.24, "r²SCAN+rVV10": -1.48, "optB88-vdW": -1.16, "RPBE": -1.34, "range": "0.32 eV, 25% of their mean size (0.32 eV without RPBE)", "signs": "agree"}, "in_rev-vdW-DF2": {"bonded": "Si to 4 Nb; H to 2 Nb (×2)", "bonded_on_the_clean_face": "Si to 1 Nb and 1 Si; H to 1 Nb", "bonds_to_the_slab_Å": {"Si1–Nb(l)": [2.6, 2.64, 2.65, 3.08], "H2–Nb(l)": [2.0, 2.17], "H3–Nb(l)": [1.97, 2.17]}, "own_bonds_Å": {"Si1–H2": 1.75, "Si1–H3": 1.76, "Si1–H4": 1.5}, "bader_charge_e": -1.02, "bader_charges_e": {"Si1": 0.82, "H2": -0.61, "H3": -0.6, "H4": -0.63}, "work_function_eV": {"the_layer_alone": 4.13, "with_it": 4.24}, "wavenumbers_cm-1": "197 206 299 484 512 704 760 942 996 1161 1207 2071", "structure_Å": "Si1 0.00 0.00 3.69; H2 1.56 0.24 2.93; H3 -0.17 1.75 3.55; H4 0.61 0.07 5.06; Nb(l) -1.49 1.50 2.11; Nb(l) -1.65 -1.25 2.11; Nb(l) 1.40 2.26 2.15; Nb(l) 0.82 -0.48 1.21"}, "doubts": ["Some of these results are doubtful; see the notes after them."], "notes_on_the_results": {"doubts": ["SiH3* moves distant atoms of the slab or the layer by up to 1.1 Å, so its energy may include a change of the face itself.", "In rev-vdW-DF2 2 of 3 starts of SiH3* didn't stay as they were. The lowest of those became SiH2* + H*, 0.67 eV below the given state, which may be short-lived.", "The layer itself may not last. In rev-vdW-DF2 a structure of it in which one of the slab's atoms left its site lay 1.15 eV lower, and was set aside."]}, "run_times": ["a search for a fragment's layers with the learned potential PET-MAD (117 atoms): 2,998 s on 16 vCPUs (AMD EPYC).", "anneals by molecular dynamics, and relaxations with a learned potential, and not DFT (113 atoms): 100 s on one shared H100.", "relaxations with a learned potential, and not DFT, 2 runs (113 to 117 atoms): 2 to 13 s each on one shared H100.", "rev-vdW-DF2 relaxation of a slab in our DFT code, 8 runs (113 to 117 atoms): 136 to 782 s each on 16 vCPUs (AMD EPYC, Intel Xeon).", "rev-vdW-DF2 single point on a slab in our DFT code, with a search for lower electronic states, 6 runs (113 to 117 atoms): 70 to 1,297 s each on 16 vCPUs (AMD EPYC, Intel Xeon).", "a search for a fragment's poses with the learned potential PET-MAD (117 atoms): 405 s on 16 vCPUs (AMD EPYC).", "r²SCAN+rVV10 single point on a slab in our DFT code, with a search for lower electronic states, 3 runs (113 to 117 atoms): 217 to 353 s each on 16 vCPUs (AMD EPYC, Intel Xeon).", "optB88-vdW single point on a slab in our DFT code, with a search for lower electronic states, 3 runs (113 to 117 atoms): 84 to 182 s each on 16 vCPUs (AMD EPYC, Intel Xeon).", "RPBE single point on a slab in our DFT code, with a search for lower electronic states, 3 runs (113 to 117 atoms): 51 to 146 s each on 16 vCPUs (AMD EPYC, Intel Xeon).", "rev-vdW-DF2 force constants of an adsorbate by finite differences in our DFT code (117 atoms): 460 s on 16 vCPUs (AMD EPYC)."]}